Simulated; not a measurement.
{"series": "Ions by the loss of F from TiF(OH)ₙ, in the gas", "what_changes": "the number of OH ligands, n", "about": "These values are gathered from the members' own records, and the series may have further members that aren't given here. A pair of members is compared in the methods that have both. The methods disagree on it if two put it in opposite orders, each by more than any stated margin, and it's otherwise too close to tell if one is within that margin. Signs are counted likewise. A percentage is null where the mean size is within the margin. Agreement between methods doesn't show that they're right.", "quantities": [{"quantity": "the threshold at 0 K of dissociative attachment, with the electron on what is lost, in eV", "methods_and_checks": ["A threshold is the least energy that an electron has to bring for the parts at rest, with no barrier or resonance calculated, and a negative one means that the step gives out energy. Single points in PySCF, in a triple-zeta basis with diffuse functions (quadruple zeta for CCSD(T)), on ωB97X-D3(BJ) structures, with a shared spin–orbit shift and, unless the value is vertical, zero-point energy. A member may never have been made. Each ion has the lowest form that any start reached. Other isomers weren't searched for, and may lie lower. Thresholds of attachment aren't checked against measurements."], "members": [{"member": "e⁻ + TiF → Ti + F⁻", "note": "The methods disagree on the spin of Ti: the quintet is lower in r²SCAN-D4, by up to 0.37 eV. The relaxed Ti is taken as the triplet in every method.", "ωB97M-V": 2.41, "PBE0-D3(BJ)": 2.83, "r²SCAN-D4": 3.28, "B2GP-PLYP-D3(BJ)": 2.35, "CCSD(T)": 2.36}, {"member": "e⁻ + TiF(OH) → Ti(OH) + F⁻", "note": "The doublet of Ti(OH) lies too close to its quartet to be sure of its spin.", "ωB97M-V": 3.23, "PBE0-D3(BJ)": 3.21, "r²SCAN-D4": 3.31, "B2GP-PLYP-D3(BJ)": 3.3, "CCSD(T)": 3.44}, {"member": "e⁻ + TiF(OH)2 → Ti(OH)2 + F⁻", "ωB97M-V": 3.0, "PBE0-D3(BJ)": 3.02, "r²SCAN-D4": 3.18, "B2GP-PLYP-D3(BJ)": 2.96, "CCSD(T)": 3.13}, {"member": "e⁻ + TiF(OH)3 → Ti(OH)3 + F⁻", "ωB97M-V": 2.32, "PBE0-D3(BJ)": 2.46, "r²SCAN-D4": 2.77, "B2GP-PLYP-D3(BJ)": 2.45, "CCSD(T)": 2.5}], "agreement": {"margin": 0.05, "all methods": {"on_each_member's_sign": {"agree": 4, "disagree": 0}, "on_each_pair's_order": {"agree": 3, "disagree": 2, "too_close_to_tell": 1}}, "PBE0-D3(BJ) against ωB97M-V": {"on_each_member's_sign": {"agree": 4, "disagree": 0}, "on_each_pair's_order": {"agree": 6, "disagree": 0}, "mean_difference": 0.14, "mean_absolute_difference_as_percent_of_the_mean_size": 5.5, "mean_absolute_difference_in_changes_between_members_as_percent_of_their_mean_size": 43.4}, "r²SCAN-D4 against ωB97M-V": {"on_each_member's_sign": {"agree": 4, "disagree": 0}, "on_each_pair's_order": {"agree": 4, "disagree": 1, "too_close_to_tell": 1}, "mean_difference": 0.395, "mean_absolute_difference_as_percent_of_the_mean_size": 14.4, "mean_absolute_difference_in_changes_between_members_as_percent_of_their_mean_size": 79.5}, "B2GP-PLYP-D3(BJ) against ωB97M-V": {"on_each_member's_sign": {"agree": 4, "disagree": 0}, "on_each_pair's_order": {"agree": 5, "disagree": 1}, "mean_difference": 0.025, "mean_absolute_difference_as_percent_of_the_mean_size": 2.7, "mean_absolute_difference_in_changes_between_members_as_percent_of_their_mean_size": 20.5}, "CCSD(T) against ωB97M-V": {"on_each_member's_sign": {"agree": 4, "disagree": 0}, "on_each_pair's_order": {"agree": 5, "disagree": 1}, "mean_difference": 0.117, "mean_absolute_difference_as_percent_of_the_mean_size": 5.2, "mean_absolute_difference_in_changes_between_members_as_percent_of_their_mean_size": 25.0}}}, {"quantity": "the threshold at 0 K of dissociative ionisation, in eV", "methods_and_checks": ["A threshold is the least energy that an electron has to bring for the parts at rest, with no barrier or resonance calculated, and a negative one means that the step gives out energy. Single points in PySCF, in a triple-zeta basis with diffuse functions (quadruple zeta for CCSD(T)), on ωB97X-D3(BJ) structures, with a shared spin–orbit shift and, unless the value is vertical, zero-point energy. A member may never have been made. Each ion has the lowest form that any start reached. Other isomers weren't searched for, and may lie lower. The check that follows covers only the members that are marked as within it. On 16 measured thresholds of dissociative ionisation (of halomethanes, three hydrides and three carbonyls), ωB97M-V is off by a mean of 0.25 eV (2.1%), which passes the limit of 3% that was set beforehand, as do its trends."], "members": [{"member": "e⁻ + TiF → Ti⁺ + F + 2 e⁻", "note": "ωB97M-V is 0.44 eV from CCSD(T) for this value, so the main value is unsure.", "ωB97M-V": 12.34, "PBE0-D3(BJ)": 12.47, "r²SCAN-D4": 12.68, "B2GP-PLYP-D3(BJ)": 12.52, "CCSD(T)": 12.78}, {"member": "e⁻ + TiF(OH) → Ti(OH)⁺ + F + 2 e⁻", "note": "In PBE0-D3(BJ) and r²SCAN-D4, Ti(OH)⁺ slid away from the electronic state that it started in.", "ωB97M-V": 12.91, "PBE0-D3(BJ)": 12.87, "r²SCAN-D4": 13.03, "B2GP-PLYP-D3(BJ)": 13.08, "CCSD(T)": 13.26}, {"member": "e⁻ + TiF(OH)3 → Ti(OH)3⁺ + F + 2 e⁻", "ωB97M-V": 13.11, "PBE0-D3(BJ)": 13.02, "r²SCAN-D4": 13.19, "B2GP-PLYP-D3(BJ)": 13.08, "CCSD(T)": 13.21}], "agreement": {"margin": 0.05, "all methods": {"on_each_member's_sign": {"agree": 3, "disagree": 0}, "on_each_pair's_order": {"agree": 2, "disagree": 0, "too_close_to_tell": 1}}, "PBE0-D3(BJ) against ωB97M-V": {"on_each_member's_sign": {"agree": 3, "disagree": 0}, "on_each_pair's_order": {"agree": 3, "disagree": 0}, "mean_difference": 0.0, "mean_absolute_difference_as_percent_of_the_mean_size": 0.7, "mean_absolute_difference_in_changes_between_members_as_percent_of_their_mean_size": 28.6}, "r²SCAN-D4 against ωB97M-V": {"on_each_member's_sign": {"agree": 3, "disagree": 0}, "on_each_pair's_order": {"agree": 3, "disagree": 0}, "mean_difference": 0.18, "mean_absolute_difference_as_percent_of_the_mean_size": 1.4, "mean_absolute_difference_in_changes_between_members_as_percent_of_their_mean_size": 33.8}, "B2GP-PLYP-D3(BJ) against ωB97M-V": {"on_each_member's_sign": {"agree": 3, "disagree": 0}, "on_each_pair's_order": {"agree": 2, "disagree": 0, "too_close_to_tell": 1}, "mean_difference": 0.107, "mean_absolute_difference_as_percent_of_the_mean_size": 1.0, "mean_absolute_difference_in_changes_between_members_as_percent_of_their_mean_size": 27.3}, "CCSD(T) against ωB97M-V": {"on_each_member's_sign": {"agree": 3, "disagree": 0}, "on_each_pair's_order": {"agree": 2, "disagree": 0, "too_close_to_tell": 1}, "mean_difference": 0.297, "mean_absolute_difference_as_percent_of_the_mean_size": 2.3, "mean_absolute_difference_in_changes_between_members_as_percent_of_their_mean_size": 44.2}}}, {"quantity": "the threshold at 0 K of dissociative attachment, with the electron on what remains, in eV", "methods_and_checks": ["A threshold is the least energy that an electron has to bring for the parts at rest, with no barrier or resonance calculated, and a negative one means that the step gives out energy. Single points in PySCF, in a triple-zeta basis with diffuse functions (quadruple zeta for CCSD(T)), on ωB97X-D3(BJ) structures, with a shared spin–orbit shift and, unless the value is vertical, zero-point energy. A member may never have been made. Each ion has the lowest form that any start reached. Other isomers weren't searched for, and may lie lower. Thresholds of attachment aren't checked against measurements."], "members": [{"member": "e⁻ + TiF → Ti⁻ + F", "ωB97M-V": 5.68, "PBE0-D3(BJ)": 5.67, "r²SCAN-D4": 5.74, "B2GP-PLYP-D3(BJ)": 5.82, "CCSD(T)": 5.8}, {"member": "e⁻ + TiF(OH) → Ti(OH)⁻ + F", "ωB97M-V": 5.77, "PBE0-D3(BJ)": 5.79, "r²SCAN-D4": 6.02, "B2GP-PLYP-D3(BJ)": 5.91, "CCSD(T)": 5.87}, {"member": "e⁻ + TiF(OH)3 → Ti(OH)3⁻ + F", "ωB97M-V": 5.47, "PBE0-D3(BJ)": 5.62, "r²SCAN-D4": 5.94, "B2GP-PLYP-D3(BJ)": 5.62, "CCSD(T)": 5.54}], "agreement": {"margin": 0.05, "all methods": {"on_each_member's_sign": {"agree": 3, "disagree": 0}, "on_each_pair's_order": {"agree": 2, "disagree": 1}}, "PBE0-D3(BJ) against ωB97M-V": {"on_each_member's_sign": {"agree": 3, "disagree": 0}, "on_each_pair's_order": {"agree": 2, "disagree": 0, "too_close_to_tell": 1}, "mean_difference": 0.0533, "mean_absolute_difference_as_percent_of_the_mean_size": 1.1, "mean_absolute_difference_in_changes_between_members_as_percent_of_their_mean_size": 53.3}, "r²SCAN-D4 against ωB97M-V": {"on_each_member's_sign": {"agree": 3, "disagree": 0}, "on_each_pair's_order": {"agree": 2, "disagree": 1}, "mean_difference": 0.26, "mean_absolute_difference_as_percent_of_the_mean_size": 4.6, "mean_absolute_difference_in_changes_between_members_as_percent_of_their_mean_size": 136.7}, "B2GP-PLYP-D3(BJ) against ωB97M-V": {"on_each_member's_sign": {"agree": 3, "disagree": 0}, "on_each_pair's_order": {"agree": 3, "disagree": 0}, "mean_difference": 0.143, "mean_absolute_difference_as_percent_of_the_mean_size": 2.5, "mean_absolute_difference_in_changes_between_members_as_percent_of_their_mean_size": 3.3}, "CCSD(T) against ωB97M-V": {"on_each_member's_sign": {"agree": 3, "disagree": 0}, "on_each_pair's_order": {"agree": 3, "disagree": 0}, "mean_difference": 0.0967, "mean_absolute_difference_as_percent_of_the_mean_size": 1.7, "mean_absolute_difference_in_changes_between_members_as_percent_of_their_mean_size": 16.7}}}]}